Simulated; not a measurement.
{"formula": "BaLaPd2Zn2", "space_group": "P-3m1", "property": "Bader charges", "method": {"name": "r²SCAN, with Bader's analysis of the density", "program": "our DFT code", "known_error": "In our tests on over 100 crystals, our DFT code's and VASP's mean charges of an element differed by 0.01 e in the median, and by about 0.3 e at most, in perchlorates, where our DFT code's match a calculation with all the electrons."}, "notes": ["A Bader charge is not an oxidation state: in a salt it's usually smaller, and in an alloy it also counts how the atoms share the space.", "Our own script averages the atoms' charges, and gives any maximum of the density on a bond between two like atoms of a non-metal or metalloid to those atoms.", "Electrons between the atoms, as in an electride, count as an atom's unless the density has a maximum there."], "structure": {"cell": {"a": 4.504, "c": 8.404}, "sites": [["Ba", "1a", 0, 0, 0], ["La", "1b", 0, 0, 0.5], ["Pd", "2d", "1/3", "2/3", 0.2909], ["Zn", "2d", "1/3", "2/3", 0.7236]], "relaxed_in": "r²SCAN", "starting_structure": "a calculated one from the Alexandria database"}, "values": {"mean_charges_e": {"Ba": 1.23, "La": 1.49, "Pd": -1.15, "Zn": -0.2}, "mean_basin_volumes_Å3": {"Ba": 29.0, "La": 22.0, "Pd": 27.8, "Zn": 20.5}}, "ground_state": {"method": "r²SCAN", "program": "our DFT code", "energy_above_hull_meV_per_atom": 6, "magnetic_order": "none"}, "run_times": {"this_property": ["Our DFT code, r²SCAN single point with Bader charges (6 atoms, 726 k-points): 15 s on 4 vCPUs (AMD EPYC)."]}}